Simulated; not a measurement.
{"formula": "V0.5Cr0.5", "space_group": "Im-3m", "property": "random alloy", "of": {"alloy": "V1-xCrx", "x": 0.5}, "method": {"name": "r²SCAN on a special quasirandom cell of 60 atoms, at 0 K and without the entropy of mixing", "program": "The DFT code, and icet 4.0 for the arrangement", "known_error": "In our tests on six alloys of two metals, the mixing energy missed the measured or fitted one by 17 meV per atom on average, and by 48 in Cu–Au; but only one of those (Fe–V) had Cr, Fe or Co, and in other tests the formation energies of several compounds of these metals were 100 to 200 meV per atom off."}, "notes": ["The cell's spins were started in the antiferromagnetic order that was found for Cr. No other start was tried, so a lower state may exist, and a real alloy's spins may be disordered. The mixing energy is taken from each end member's own lowest state, which for V has no moments.", "In our tests on metals, r²SCAN made strong magnets' moments 14% too large on average, and gave moments to many that have no magnetic order, which can also shift a mixing energy.", "The distances are means over each shared site's 8 nearest atoms.", "The formation energy is relative to bcc V and antiferromagnetic bcc Cr.", "r²SCAN puts the magnetic metals Cr, Fe and Co too low in energy beside many of their compounds, so one that has been made can seem unstable, most of all where that element is among its competing phases. In our tests, the formation energies of CoSb, Co₂P, Zr₂Co, HfCo₂, FeGe, FeSi and Cr₃Si lay about 0.1 to 0.2 eV per atom above measured ones, but those of Pt's alloys with Cr or Fe (CrPt₃, FePt, FePt₃ and Fe₃Pt) lay about as far below."], "structure": {"cell": {"a": 2.949}, "sites": [[{"V": 0.5, "Cr": 0.5}, "2a", 0, 0, 0]], "relaxed_in": "r²SCAN", "starting_structure": "one between the relaxed V and Cr, both begun in the structure of V, which is a measured one from the Crystallography Open Database"}, "values": {"mixing_energy_meV_per_atom": 45.3, "interaction_parameter_eV_per_shared_site": 0.181, "formation_energy_eV_per_atom": 0.045, "net_spin_moment_μB_per_atom": null, "mean_sizes_of_spin_moments_in_atomic_spheres_μB": {"V": 0.69, "Cr": 1.85}, "density_g_per_cm3": 6.67, "volume_Å3_per_atom": 12.82, "volume_above_vegards_law_percent": -2.3, "mean_nearest_neighbour_distances_Å": {"V–V": 2.57, "V–Cr": 2.55, "Cr–Cr": 2.54}}, "ground_state": {"method": "r²SCAN", "program": "dft", "energy_above_hull_meV_per_atom": 45}, "notes_on_the_results": {"notes": ["The mixing energy takes the end members on the cell's own k-points, and would be 45.5 meV per atom with them on their usual meshes. In our tests on small cells of metals, the k-points left errors of up to 4 meV per atom in the mixing energy.", "The cell's net moment of 0.01 μB per atom doesn't count as a value, since it depends on how this one arrangement shares the atoms between the two directions of spin.", "The structure is the supercell's average, in V's symmetry, and the atoms lie up to 0.08 Å from its sites. A learned potential took the relaxation's first steps, and DFT finished it.", "Another structure of this formula, one built by analogy with a form of VMn, in space group Pm-3m, lies 15 meV per atom below the crystal. That structure has a formation energy of 0.030 eV per atom and 12.7 Å³ per atom, and is listed with 2 atoms in its primitive cell. On its own mesh of k-points, that structure's gap is zero in r²SCAN (a full calculation may find another magnetic order, and a gap that differs by about 1 eV)."]}, "run_times": {"this_property": ["r²SCAN single point, 24 runs: from 1 s (1 atom, 9×9×9 k-mesh, spin-polarised) to 40 s (4 atoms, 2,000 k-points, spin-polarised, light settings) on 4 vCPUs (AMD EPYC), summing to 3.6 min.", "r²SCAN single point (60 atoms, 140 k-points, spin-polarised): 46 min on 32 vCPUs (Intel Xeon).", "r²SCAN single point (2 atoms, 4,200 k-points, spin-polarised): 55 s on 16 vCPUs (Intel Xeon).", "r²SCAN relaxation, 9 runs: from 6 s (1 atom, 20×20×20 k-mesh, 4 steps) to 57 s (1 atom, 26×26×26 k-mesh, spin-polarised, 4 steps) on 4 vCPUs, summing to 2.7 min.", "r²SCAN relaxation (60 atoms, 60 k-points, spin-polarised, 3 steps): 72 min on 16 vCPUs (AMD EPYC).", "r²SCAN single point with band energies, 4 runs: from 2 s (1 atom, 15×15×15 k-mesh, bands at 467 k-points) to 8 s (2 atoms, 8,788 k-points, bands at 819 k-points, spin-polarised) on 4 vCPUs (AMD EPYC), summing to 20 s.", "The learned potential PET-OMat, first guess at the structure, which DFT may not use (1 atom): 10 s on 4 vCPUs (AMD EPYC).", "The learned potential PET-OMat, relaxations of the shaken end members, with the choice of their supercell (60 atoms): 25 s on 4 vCPUs (AMD EPYC).", "icet and the learned potential PET-OMat, search for a special quasirandom structure, and its relaxation to start DFT from (60 atoms): 25 s on 4 vCPUs (AMD EPYC).", "r²SCAN relaxation, unconverged (60 atoms, 60 k-points, spin-polarised, 6 steps): 1.9 h on 16 vCPUs (AMD EPYC).", "Together these used 75 vCPU-hours.", "Its runs, timed or not, include those on its pure end members."]}}